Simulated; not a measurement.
{"formula": "PdPtAgAu", "space_group": "R3m", "property": "Bader charges", "method": {"name": "r²SCAN, with Bader's analysis of the density", "program": "our DFT code", "known_error": "In our tests on over 100 crystals, our DFT code's and VASP's mean charges of an element differed by 0.01 e in the median, and by about 0.3 e at most, in perchlorates, where our DFT code's match a calculation with all the electrons."}, "notes": ["A Bader charge is not an oxidation state: in a salt it's usually smaller, and in an alloy it also counts how the atoms share the space.", "Our own script averages the atoms' charges, and gives any maximum of the density on a bond between two like atoms of a non-metal or metalloid to those atoms.", "Electrons between the atoms, as in an electride, count as an atom's unless the density has a maximum there.", "The values leave out spin–orbit coupling."], "structure": {"cell": {"a": 2.809, "c": 28.336}, "sites": [["Pd", "3a", 0, 0, 0], ["Pt", "3a", 0, 0, 0.4145], ["Ag", "3a", 0, 0, 0.8307], ["Au", "3a", 0, 0, 0.2501]], "relaxed_in": "r²SCAN", "starting_structure": "a calculated one from the Alexandria database"}, "values": {"mean_charges_e": {"Pd": 0.06, "Pt": -0.17, "Ag": 0.2, "Au": -0.09}, "mean_basin_volumes_Å3": {"Pd": 15.1, "Pt": 17.1, "Ag": 15.1, "Au": 17.3}}, "ground_state": {"method": "r²SCAN", "program": "our DFT code", "energy_above_hull_meV_per_atom": 55, "magnetic_order": "none"}, "run_times": {"this_property": ["Our DFT code, r²SCAN single point with Bader charges (4 atoms, 3,456 k-points): 32 s on 4 vCPUs (AMD EPYC)."]}}